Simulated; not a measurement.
{"formula": "CuP2Se6", "space_group": "C2/c", "property": "Bader charges", "method": {"name": "r²SCAN+rVV10, with Bader's analysis of the density", "program": "our DFT code", "known_error": "In our tests on over 100 crystals, our DFT code's and VASP's mean charges of an element differed by 0.01 e in the median, and by about 0.3 e at most, in perchlorates, where our DFT code's match a calculation with all the electrons."}, "notes": ["Sites are numbered by element in the order of the structure's list, and are given only where an element's atoms differ by 0.05 e or more.", "A Bader charge is not an oxidation state: in a salt it's usually smaller, and in an alloy it also counts how the atoms share the space.", "Our own script averages the atoms' charges, and gives any maximum of the density on a bond between two like atoms of a non-metal or metalloid to those atoms.", "Electrons between the atoms, as in an electride, count as an atom's unless the density has a maximum there."], "values": {"mean_charges_e": {"Cu": 0.46, "P": 0.48, "Se": -0.24}, "charges_of_unlike_sites_e": {"Se1": -0.26, "Se2": -0.31, "Se3": -0.15}, "mean_basin_volumes_Å3": {"Cu": 14.6, "P": 15.2, "Se": 28.5}}, "structure": {"cell": {"a": 12.607, "b": 13.02, "c": 5.882, "beta": 116.31}, "sites": [["Cu", "4e", 0, 0.2102, 0.25], ["P", "8f", 0.2161, 0.416, 0.2938], ["Se", "8f", 0.0941, 0.0885, 0.5944], ["Se", "8f", 0.1294, 0.2775, 0.0926], ["Se", "8f", 0.146, 0.4307, 0.5882]], "relaxed_in": "r²SCAN+rVV10", "starting_structure": "a calculated one from the Alexandria database"}, "ground_state": {"method": "r²SCAN+rVV10", "program": "our DFT code", "energy_above_hull_meV_per_atom": 62, "magnetic_order": "none"}, "run_times": {"this_property": ["Our DFT code, r²SCAN+rVV10 single point with Bader charges (18 atoms, 224 k-points): 63 s on 16 vCPUs (Intel Xeon)."]}}